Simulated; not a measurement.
{"formula": "AgHfSi2O7", "space_group": "C2", "property": "electronic permittivity and Born charges", "method": {"name": "HSE06 perturbation theory, with the ions held, on the structure from r²SCAN, in its magnetic order", "program": "dft", "known_error": "In our tests of HSE06 on 15 magnetic insulators, beside four in which it gave no value or didn't finish, the electronic permittivity was typically 6% from the measured one, and no crystal's mean error was much over 10%, except in two compounds of Eu, whose values were 20 and 51% too high, but no tested crystal had a moment on a 4d or 5d metal."}, "notes": ["The indices and the reflectance, at normal incidence, hold well below the gap and above the vibrations, and the polarisability is by Clausius and Mossotti's relation. A single permittivity is a mean over directions, and the single index and the reflectance follow from the mean electronic permittivity. The principal indices are listed lowest first, and the birefringence is their spread.", "Tensors have x along a and y in the plane of a and b, and a Born tensor is that of the atom at its site's listed position, with a row for each direction of the field. An element's sites are numbered in the structure's order.", "The structure's stability wasn't tested in HSE06.", "The values leave out spin–orbit coupling.", "The remaining notes are on the crystal's structure and ground state.", "r²SCAN can choose the wrong magnetic order, or give one to a crystal that really has none."], "caution": "Some of these results are doubtful; see the notes after them.", "structure": {"cell": {"a": 6.818, "b": 8.541, "c": 4.752, "beta": 103.63}, "sites": [["Ag", "2a", 0, 0, 0], ["Hf", "2a", 0, 0.617, 0], ["Si", "4c", 0.204, 0.2898, 0.414], ["O", "2b", 0, 0.229, 0.5], ["O", "4c", 0.1215, 0.8006, 0.2857], ["O", "4c", 0.1699, 0.4562, 0.2519], ["O", "4c", 0.2444, 0.6532, 0.8011]], "relaxed_in": "r²SCAN", "starting_structure": "a calculated one from the Open Quantum Materials Database"}, "values": {"electronic_permittivity": 4.0, "refractive_index": 2.0, "principal_refractive_indices": [1.815, 2.085, 2.086], "birefringence": 0.27, "reflectance_below_the_gap": 0.111, "electronic_polarisability_Å3_per_formula_unit": 16.0, "electronic_permittivity_tensor": [[3.91, 0, 0.52], [0, 4.35, 0], [0.52, 0, 3.74]], "born_charges_e": [{"site": "Ag", "mean": 2.57, "tensor": [[2.72, 0, 0.37], [0, 2.85, 0], [0.57, 0, 2.15]]}, {"site": "Hf", "mean": 5.13, "tensor": [[5.78, 0, -0.36], [0, 5.62, 0], [0.42, 0, 3.98]]}, {"site": "Si", "mean": 3.81, "tensor": [[3.24, 0.25, 0.63], [-0.15, 3.75, 0.53], [0.13, -0.13, 4.44]]}, {"site": "O1", "mean": -1.92, "tensor": [[-2.8, 0, 0.39], [0, -1.39, 0], [0.38, 0, -1.58]]}, {"site": "O2", "mean": -2.29, "tensor": [[-1.77, -0.06, -0.83], [0.04, -2.36, 0.06], [-0.87, 0.03, -2.74]]}, {"site": "O3", "mean": -2.18, "tensor": [[-1.66, 0.4, -0.32], [0.61, -2.83, 0.96], [-0.32, 1.09, -2.06]]}, {"site": "O4", "mean": -2.22, "tensor": [[-2.66, 0.16, 0.31], [0.12, -2.1, 0.93], [0.37, 0.84, -1.91]]}]}, "ground_state": {"method": "r²SCAN", "program": "dft", "energy_above_hull_meV_per_atom": 63, "magnetic_order": "antiferromagnetic"}, "notes_on_the_results": {"notes": ["Where the gap without exact exchange is narrow or closed, as it is here, HSE06's electronic permittivity can be far off.", "The remaining notes are on the crystal's structure and ground state.", "Without a U, the gap in r²SCAN of a compound with moments on an open d shell can be several times too narrow."]}, "run_times": {"this_property": ["HSE06 single point (22 atoms, 36 k-points, spin-polarised): 1.9 min on 16 vCPUs (Intel Xeon).", "HSE06 DFPT permittivity and Born charges with their ground state (22 atoms, 36 k-points, further k-points of its own for the field's response, spin-polarised): 21 min on 32 vCPUs (Intel Xeon).", "Together these used 12 vCPU-hours."]}}